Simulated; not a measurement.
{"material": "monolayer MoS₂ on Co(0001)", "family": "contacts to monolayer semiconductors", "design": {"channel": "MoS2", "contact": "Co", "face": null}, "system": "monolayer MoS₂ on Co(0001)", "channel": "MoS₂", "contact": "Co", "contact_structure": "hcp", "contact_face": "(0001)", "method": "One unstrained sheet on a slab of the contact, relaxed in r²SCAN+rVV10 by our DFT code, with 0.1 eV of Gaussian smearing, from a structure that the learned potential PET-MAD had chosen and relaxed. The free sheet's HSE06 band edges, with spin–orbit shifts from r²SCAN in VASP, are placed by the electrostatic potential at the sheet's innermost atoms. The values are the cells' weighted mean.", "check_against_measurements": {"summary": "Against published spectra of 18 monolayers on clean conductors (such as those of Bruix et al.), hole barriers were 0.20 eV off (root mean square, and 0.64 at worst), and the change from one channel to another 0.13 eV off, while three monolayer transistors' electron barriers (Xing et al. and Liu et al.) were 0.16 to 0.63 eV under the calculated ones. The change from one contact to another is much less sure: in those spectra it was 0.23 eV off, no better than predicting no change (0.20), and in devices, mostly of thicker flakes that were calculated as one sheet, it was 0.34 eV off against 0.42, a gain that rests on one laboratory's series, with only 5 of 14 large calculated changes measured at half their size or more. One more measured contact gave no result, as its relaxation didn't settle. A later comparison, with one spectrum each of MoSSe, WSSe, PtTe₂, phosphorene, arsenene and PbI₂ (such as that of Sakano et al.), was worse: their hole barriers were 0.38 eV off (0.73 for phosphorene), and a change of channel 0.41 eV, against 0.73 for predicting none. Beyond those, only the dichalcogenides of Mo and W, PtSe₂, InSe and GaSe were compared. The other properties, the metallic compounds and most of the other contacts weren't.", "properties": {"electron barrier": {"bar": "missed, with an error of 0.23 eV in a change of contact in spectra, against 0.20 for predicting no change, though it met the bar in devices and, over all the spectra, for a change of channel", "least_change_taken_as_resolved": "0.45 eV"}, "hole barrier": {"bar": "missed, with an error of 0.23 eV in a change of contact in spectra, against 0.20 for predicting no change, though it met the bar in devices and, over all the spectra, for a change of channel", "least_change_taken_as_resolved": "0.45 eV"}}, "failed": {"a barrier's change between two contacts, against spectra": "an error in a change of 0.23 eV, against a bar of 0.40 and 0.20 for predicting no change, though it beat that against devices"}}, "limits": "This is an ideal, clean and static contact to an undoped sheet, unlike a metal that is evaporated straight onto one. The free sheet's edges are moved rigidly, which leaves out the contact's screening of the gap and the mixing of their states. Barriers read from transistors can be far lower. Only Fe, Co and Ni have spin, and no charge density wave is looked for. The sheet can shift one thin slab's work function by up to about 0.3 eV.", "caution": "Some of these results are doubtful; see the notes after them.", "definitions": "The electron barrier is the sheet's conduction edge less the Fermi level, and the hole barrier the Fermi level less its valence edge. The spacing is between the two facing planes of atoms. The work of separation parts the two without letting either relax.", "free_sheet": {"lattice_A": [3.172, 3.172], "ionisation_energy_eV": 6.305, "electron_affinity_eV": 4.228}, "values": {"electron_barrier_eV": 0.696, "hole_barrier_eV": 1.381, "work_function_of_slab_underside_eV": 5.176, "vacuum_level_change_on_adding_sheet_eV": -0.301, "rigid_work_of_separation_J_per_m2": 1.291, "spacing_between_outer_planes_A": 2.177}, "cells": [{"contact_thickness": "5 planes", "contact_strains": [-0.0166, -0.0166], "area_A2": 61.01, "weight": 0.5, "values": {"electron_barrier_eV": 0.701, "hole_barrier_eV": 1.377, "work_function_of_slab_underside_eV": 5.173, "vacuum_level_change_on_adding_sheet_eV": -0.293, "rigid_work_of_separation_J_per_m2": 1.304, "spacing_between_outer_planes_A": 2.172}, "largest_force_eV_per_A": 0.014, "structure_from_learned_potential": {"cell_A": [[-1.586, 8.242, 0.0], [-6.345, -5.495, 0.0], [0.0, 0.0, 26.923]], "symbols": ["Mo", "S", "S", "Mo", "S", "S", "Mo", "S", "S", "Mo", "S", "S", "Mo", "S", "S", "Mo", "S", "S", "Mo", "S", "S", "Co", "Co", "Co", "Co", "Co", "Co", "Co", "Co", "Co", "Co", "Co", "Co", "Co", "Co", "Co", "Co", "Co", "Co", "Co", "Co", "Co", "Co", "Co", "Co", "Co", "Co", "Co", "Co", "Co", "Co", "Co", "Co", "Co", "Co", "Co", "Co", "Co", "Co", "Co", "Co", "Co", "Co", "Co", "Co", "Co", "Co", "Co", "Co", "Co", "Co", "Co", "Co", "Co", "Co", "Co", "Co", "Co", "Co", "Co", "Co"], "positions_A": [[-8.451, 0.907, 18.332], [-8.474, 2.72, 19.922], [-8.402, 2.764, 16.836], [-10.043, 3.656, 18.34], [-10.019, 5.489, 19.875], [-10.0, 5.488, 16.677], [-6.858, 3.665, 18.426], [-6.864, 5.537, 19.921], [-6.863, 5.454, 16.831], [-8.447, 6.421, 18.331], [-8.443, 8.255, 19.876], [-8.45, 8.269, 16.681], [-3.672, 3.662, 18.326], [-3.696, 5.487, 19.874], [-3.7, 5.477, 16.672], [-5.27, 6.425, 18.337], [-5.271, 8.24, 19.884], [-5.269, 8.241, 16.584], [-6.845, 9.148, 18.338], [-6.815, 10.975, 19.919], [-6.89, 11.017, 16.832], [-0.028, 0.012, 14.769], [-0.783, 4.154, 14.806], [-1.575, 1.862, 14.734], [-2.391, -0.44, 14.742], [-3.15, -2.771, 14.734], [-2.414, 5.946, 14.797], [-3.149, 3.638, 14.798], [-3.974, 1.353, 14.745], [-4.738, -0.915, 14.744], [-5.525, -3.187, 14.766], [-5.545, 3.172, 14.767], [-6.376, 0.909, 14.734], [-2.644, 7.326, 12.822], [-1.85, 3.205, 12.822], [-2.644, 0.916, 12.822], [-3.437, -1.374, 12.822], [-5.816, 4.579, 12.822], [-3.437, 5.037, 12.822], [-4.23, 2.747, 12.822], [-5.023, 0.458, 12.822], [-5.816, -1.832, 12.822], [-6.609, -4.121, 12.822], [-6.609, 2.289, 12.822], [-7.402, 0.0, 12.822], [0.0, 0.0, 10.868], [-0.793, 4.121, 10.868], [-1.586, 1.832, 10.868], [-2.379, -0.458, 10.868], [-3.172, -2.747, 10.868], [-2.379, 5.952, 10.868], [-3.172, 3.663, 10.868], [-3.965, 1.374, 10.868], [-4.758, -0.916, 10.868], [-5.552, -3.205, 10.868], [-5.552, 3.205, 10.868], [-6.345, 0.916, 10.868], [-2.644, 7.326, 8.906], [-1.85, 3.205, 8.906], [-2.644, 0.916, 8.906], [-3.437, -1.374, 8.906], [-5.816, 4.579, 8.906], [-3.437, 5.037, 8.906], [-4.23, 2.747, 8.906], [-5.023, 0.458, 8.906], [-5.816, -1.832, 8.906], [-6.609, -4.121, 8.906], [-6.609, 2.289, 8.906], [-7.402, 0.0, 8.906], [0.0, 0.0, 7.0], [-0.793, 4.121, 7.0], [-1.586, 1.832, 7.0], [-2.379, -0.458, 7.0], [-3.172, -2.747, 7.0], [-2.379, 5.952, 7.0], [-3.172, 3.663, 7.0], [-3.965, 1.374, 7.0], [-4.758, -0.916, 7.0], [-5.552, -3.205, 7.0], [-5.552, 3.205, 7.0], [-6.345, 0.916, 7.0]]}, "structure_after_dft": {"cell_A": [[-1.586, 8.242, 0.0], [-6.345, -5.495, 0.0], [0.0, 0.0, 26.923]], "symbols": ["Mo", "S", "S", "Mo", "S", "S", "Mo", "S", "S", "Mo", "S", "S", "Mo", "S", "S", "Mo", "S", "S", "Mo", "S", "S", "Co", "Co", "Co", "Co", "Co", "Co", "Co", "Co", "Co", "Co", "Co", "Co", "Co", "Co", "Co", "Co", "Co", "Co", "Co", "Co", "Co", "Co", "Co", "Co", "Co", "Co", "Co", "Co", "Co", "Co", "Co", "Co", "Co", "Co", "Co", "Co", "Co", "Co", "Co", "Co", "Co", "Co", "Co", "Co", "Co", "Co", "Co", "Co", "Co", "Co", "Co", "Co", "Co", "Co", "Co", "Co", "Co", "Co", "Co", "Co"], "positions_A": [[-8.449, 0.915, 18.572], [-8.456, 2.722, 20.164], [-8.395, 2.754, 17.036], [-10.018, 3.647, 18.591], [-10.012, 5.492, 20.12], [-9.993, 5.456, 16.969], [-6.852, 3.664, 18.652], [-6.865, 5.525, 20.161], [-6.872, 5.454, 17.033], [-8.435, 6.423, 18.571], [-8.44, 8.257, 20.12], [-8.423, 8.29, 16.967], [-3.672, 3.656, 18.569], [-3.691, 5.487, 20.118], [-3.725, 5.487, 16.964], [-5.283, 6.415, 18.586], [-5.267, 8.241, 20.134], [-5.262, 8.242, 16.935], [-6.84, 9.171, 18.587], [-6.82, 10.987, 20.16], [-6.881, 11.026, 17.032], [-0.051, 0.028, 14.85], [-0.777, 4.15, 14.794], [-1.578, 1.897, 14.832], [-2.405, -0.436, 14.801], [-3.123, -2.785, 14.83], [-2.415, 5.954, 14.798], [-3.156, 3.636, 14.793], [-3.97, 1.343, 14.8], [-4.731, -0.906, 14.794], [-5.5, -3.174, 14.85], [-5.548, 3.145, 14.85], [-6.403, 0.889, 14.831], [-2.644, 7.326, 12.842], [-1.85, 3.205, 12.842], [-2.644, 0.916, 12.842], [-3.437, -1.374, 12.842], [-5.816, 4.579, 12.842], [-3.437, 5.037, 12.842], [-4.23, 2.747, 12.842], [-5.023, 0.458, 12.842], [-5.816, -1.832, 12.842], [-6.609, -4.121, 12.842], [-6.609, 2.289, 12.842], [-7.402, 0.0, 12.842], [0.0, 0.0, 10.803], [-0.793, 4.121, 10.803], [-1.586, 1.832, 10.803], [-2.379, -0.458, 10.803], [-3.172, -2.747, 10.803], [-2.379, 5.952, 10.803], [-3.172, 3.663, 10.803], [-3.965, 1.374, 10.803], [-4.758, -0.916, 10.803], [-5.552, -3.205, 10.803], [-5.552, 3.205, 10.803], [-6.345, 0.916, 10.803], [-2.644, 7.326, 8.752], [-1.85, 3.205, 8.752], [-2.644, 0.916, 8.752], [-3.437, -1.374, 8.752], [-5.816, 4.579, 8.752], [-3.437, 5.037, 8.752], [-4.23, 2.747, 8.752], [-5.023, 0.458, 8.752], [-5.816, -1.832, 8.752], [-6.609, -4.121, 8.752], [-6.609, 2.289, 8.752], [-7.402, 0.0, 8.752], [0.0, 0.0, 6.792], [-0.793, 4.121, 6.792], [-1.586, 1.832, 6.792], [-2.379, -0.458, 6.792], [-3.172, -2.747, 6.792], [-2.379, 5.952, 6.792], [-3.172, 3.663, 6.792], [-3.965, 1.374, 6.792], [-4.758, -0.916, 6.792], [-5.552, -3.205, 6.792], [-5.552, 3.205, 6.792], [-6.345, 0.916, 6.792]]}}, {"contact_thickness": "6 planes", "contact_strains": [-0.0166, -0.0166], "area_A2": 61.01, "weight": 0.5, "values": {"electron_barrier_eV": 0.692, "hole_barrier_eV": 1.386, "work_function_of_slab_underside_eV": 5.18, "vacuum_level_change_on_adding_sheet_eV": -0.309, "rigid_work_of_separation_J_per_m2": 1.277, "spacing_between_outer_planes_A": 2.181}, "largest_force_eV_per_A": 0.026, "structure_from_learned_potential": {"cell_A": [[-1.586, 8.242, 0.0], [-6.345, -5.495, 0.0], [0.0, 0.0, 28.876]], "symbols": ["Mo", "S", "S", "Mo", "S", "S", "Mo", "S", "S", "Mo", "S", "S", "Mo", "S", "S", "Mo", "S", "S", "Mo", "S", "S", "Co", "Co", "Co", "Co", "Co", "Co", "Co", "Co", "Co", "Co", "Co", "Co", "Co", "Co", "Co", "Co", "Co", "Co", "Co", "Co", "Co", "Co", "Co", "Co", "Co", "Co", "Co", "Co", "Co", "Co", "Co", "Co", "Co", "Co", "Co", "Co", "Co", "Co", "Co", "Co", "Co", "Co", "Co", "Co", "Co", "Co", "Co", "Co", "Co", "Co", "Co", "Co", "Co", "Co", "Co", "Co", "Co", "Co", "Co", "Co", "Co", "Co", "Co", "Co", "Co", "Co", "Co", "Co", "Co", "Co", "Co", "Co"], "positions_A": [[-6.058, 4.141, 20.29], [-6.058, 5.956, 21.838], [-6.057, 5.958, 18.538], [-7.633, 6.866, 20.292], [-7.604, 8.694, 21.872], [-7.678, 8.733, 18.785], [-4.487, 6.868, 20.292], [-4.463, 8.701, 21.828], [-4.445, 8.7, 18.628], [-6.046, 9.621, 20.279], [-6.071, 11.445, 21.828], [-6.074, 11.436, 18.625], [-1.302, 6.876, 20.38], [-1.308, 8.748, 21.873], [-1.307, 8.666, 18.782], [-2.89, 9.632, 20.284], [-2.886, 11.466, 21.831], [-2.892, 11.482, 18.638], [-4.481, 12.361, 20.286], [-4.504, 14.174, 21.876], [-4.432, 14.216, 18.79], [0.027, 0.019, 16.719], [-0.824, 4.113, 16.688], [-1.577, 1.864, 16.764], [-2.368, -0.428, 16.687], [-3.184, -2.729, 16.695], [-2.407, 5.964, 16.722], [-3.207, 3.656, 16.748], [-3.941, 1.348, 16.75], [-4.767, -0.937, 16.699], [-5.531, -3.204, 16.698], [-5.529, 3.182, 16.688], [-6.337, 0.883, 16.72], [-2.644, 7.326, 14.776], [-1.85, 3.205, 14.776], [-2.644, 0.916, 14.776], [-3.437, -1.374, 14.776], [-5.816, 4.579, 14.776], [-3.437, 5.037, 14.776], [-4.23, 2.747, 14.776], [-5.023, 0.458, 14.776], [-5.816, -1.832, 14.776], [-6.609, -4.121, 14.776], [-6.609, 2.289, 14.776], [-7.402, 0.0, 14.776], [0.0, 0.0, 12.821], [-0.793, 4.121, 12.821], [-1.586, 1.832, 12.821], [-2.379, -0.458, 12.821], [-3.172, -2.747, 12.821], [-2.379, 5.952, 12.821], [-3.172, 3.663, 12.821], [-3.965, 1.374, 12.821], [-4.758, -0.916, 12.821], [-5.552, -3.205, 12.821], [-5.552, 3.205, 12.821], [-6.345, 0.916, 12.821], [-2.644, 7.326, 10.868], [-1.85, 3.205, 10.868], [-2.644, 0.916, 10.868], [-3.437, -1.374, 10.868], [-5.816, 4.579, 10.868], [-3.437, 5.037, 10.868], [-4.23, 2.747, 10.868], [-5.023, 0.458, 10.868], [-5.816, -1.832, 10.868], [-6.609, -4.121, 10.868], [-6.609, 2.289, 10.868], [-7.402, 0.0, 10.868], [0.0, 0.0, 8.906], [-0.793, 4.121, 8.906], [-1.586, 1.832, 8.906], [-2.379, -0.458, 8.906], [-3.172, -2.747, 8.906], [-2.379, 5.952, 8.906], [-3.172, 3.663, 8.906], [-3.965, 1.374, 8.906], [-4.758, -0.916, 8.906], [-5.552, -3.205, 8.906], [-5.552, 3.205, 8.906], [-6.345, 0.916, 8.906], [-2.644, 7.326, 7.0], [-1.85, 3.205, 7.0], [-2.644, 0.916, 7.0], [-3.437, -1.374, 7.0], [-5.816, 4.579, 7.0], [-3.437, 5.037, 7.0], [-4.23, 2.747, 7.0], [-5.023, 0.458, 7.0], [-5.816, -1.832, 7.0], [-6.609, -4.121, 7.0], [-6.609, 2.289, 7.0], [-7.402, 0.0, 7.0]]}, "structure_after_dft": {"cell_A": [[-1.586, 8.242, 0.0], [-6.345, -5.495, 0.0], [0.0, 0.0, 28.876]], "symbols": ["Mo", "S", "S", "Mo", "S", "S", "Mo", "S", "S", "Mo", "S", "S", "Mo", "S", "S", "Mo", "S", "S", "Mo", "S", "S", "Co", "Co", "Co", "Co", "Co", "Co", "Co", "Co", "Co", "Co", "Co", "Co", "Co", "Co", "Co", "Co", "Co", "Co", "Co", "Co", "Co", "Co", "Co", "Co", "Co", "Co", "Co", "Co", "Co", "Co", "Co", "Co", "Co", "Co", "Co", "Co", "Co", "Co", "Co", "Co", "Co", "Co", "Co", "Co", "Co", "Co", "Co", "Co", "Co", "Co", "Co", "Co", "Co", "Co", "Co", "Co", "Co", "Co", "Co", "Co", "Co", "Co", "Co", "Co", "Co", "Co", "Co", "Co", "Co", "Co", "Co", "Co"], "positions_A": [[-6.071, 4.135, 20.583], [-6.053, 5.96, 22.133], [-6.048, 5.963, 18.933], [-7.625, 6.892, 20.587], [-7.606, 8.707, 22.16], [-7.668, 8.746, 19.032], [-4.46, 6.859, 20.59], [-4.455, 8.706, 22.118], [-4.436, 8.668, 18.966], [-6.046, 9.617, 20.566], [-6.065, 11.448, 22.116], [-6.098, 11.45, 18.961], [-1.295, 6.878, 20.651], [-1.308, 8.74, 22.158], [-1.316, 8.667, 19.031], [-2.878, 9.637, 20.568], [-2.881, 11.47, 22.119], [-2.862, 11.506, 18.968], [-4.477, 12.37, 20.572], [-4.484, 14.177, 22.164], [-4.422, 14.208, 19.037], [0.043, 0.028, 16.843], [-0.847, 4.095, 16.819], [-1.576, 1.857, 16.788], [-2.373, -0.399, 16.818], [-3.196, -2.728, 16.788], [-2.424, 5.975, 16.844], [-3.204, 3.662, 16.788], [-3.95, 1.352, 16.788], [-4.762, -0.944, 16.788], [-5.528, -3.196, 16.782], [-5.506, 3.172, 16.815], [-6.338, 0.864, 16.843], [-2.644, 7.326, 14.852], [-1.85, 3.205, 14.852], [-2.644, 0.916, 14.852], [-3.437, -1.374, 14.852], [-5.816, 4.579, 14.852], [-3.437, 5.037, 14.852], [-4.23, 2.747, 14.852], [-5.023, 0.458, 14.852], [-5.816, -1.832, 14.852], [-6.609, -4.121, 14.852], [-6.609, 2.289, 14.852], [-7.402, 0.0, 14.852], [0.0, 0.0, 12.765], [-0.793, 4.121, 12.765], [-1.586, 1.832, 12.765], [-2.379, -0.458, 12.765], [-3.172, -2.747, 12.765], [-2.379, 5.952, 12.765], [-3.172, 3.663, 12.765], [-3.965, 1.374, 12.765], [-4.758, -0.916, 12.765], [-5.552, -3.205, 12.765], [-5.552, 3.205, 12.765], [-6.345, 0.916, 12.765], [-2.644, 7.326, 10.785], [-1.85, 3.205, 10.785], [-2.644, 0.916, 10.785], [-3.437, -1.374, 10.785], [-5.816, 4.579, 10.785], [-3.437, 5.037, 10.785], [-4.23, 2.747, 10.785], [-5.023, 0.458, 10.785], [-5.816, -1.832, 10.785], [-6.609, -4.121, 10.785], [-6.609, 2.289, 10.785], [-7.402, 0.0, 10.785], [0.0, 0.0, 8.701], [-0.793, 4.121, 8.701], [-1.586, 1.832, 8.701], [-2.379, -0.458, 8.701], [-3.172, -2.747, 8.701], [-2.379, 5.952, 8.701], [-3.172, 3.663, 8.701], [-3.965, 1.374, 8.701], [-4.758, -0.916, 8.701], [-5.552, -3.205, 8.701], [-5.552, 3.205, 8.701], [-6.345, 0.916, 8.701], [-2.644, 7.326, 6.755], [-1.85, 3.205, 6.755], [-2.644, 0.916, 6.755], [-3.437, -1.374, 6.755], [-5.816, 4.579, 6.755], [-3.437, 5.037, 6.755], [-4.23, 2.747, 6.755], [-5.023, 0.458, 6.755], [-5.816, -1.832, 6.755], [-6.609, -4.121, 6.755], [-6.609, 2.289, 6.755], [-7.402, 0.0, 6.755]]}}], "notes_on_the_results": {"notes": ["the sheet is chemically bound, by over 1 J/m², so mixed states may lie in its gap, and the barriers only say where the free sheet's edges would lie"]}, "run_times": ["starting structure from the learned potential PET-MAD, 2 runs (81 to 93 atoms): 48 to 49 s each on 16 vCPUs (Intel Xeon).", "r²SCAN+rVV10 relaxation in our DFT code, 2 runs (81 to 93 atoms): 1,214 to 2,042 s each on 60 vCPUs (AMD EPYC).", "r²SCAN+rVV10 single point in our DFT code, 2 runs (81 to 93 atoms): 1,502 to 1,954 s each on 60 vCPUs (AMD EPYC).", "r²SCAN+rVV10 single points on the whole and its two parts in our DFT code, 2 runs (81 to 93 atoms): 906 to 982 s each on 60 vCPUs (AMD EPYC, Intel Xeon)."]}